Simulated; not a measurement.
{"formula": "C15H11CrNO3", "space_group": "P-1", "property": "refractive index and optical absorption", "method": {"name": "r²SCAN+rVV10 by independent particles, moved to HSE06's gap, without excitons, local fields, phonons or spin–orbit coupling", "program": "dft", "known_error": "In our tests on three crystals of molecules or rare-gas atoms the refractive index was 6 to 9% too high, partly because their relaxed cells are denser than the measured ones."}, "notes": ["The onsets rest on HSE06's gap, which is too narrow in such crystals, and leave out excitons, which lower a real edge and so take back much of that error, or reverse it. In our two tests, that gap lay 0.3 and 0.4 eV above the measured edge of absorption.", "Coordinates of k are in the reciprocal axes of the conventional cell.", "The remaining notes are on the crystal's structure and ground state.", "In a crystal of molecules, the gap in r²SCAN+rVV10 was typically 35 to 45% narrower than by G₀W₀ in our tests."], "values": {"refractive_index_at_long_wavelengths": 1.93, "electronic_permittivity": 3.72, "refractive_index_at_589_nm": 2.01, "refractive_index_at_589_nm_by_polarisation": {"at 32° from c": 1.88, "at 43° from b": 2.01, "at 39° from a": 2.12}, "birefringence_at_long_wavelengths": 0.21, "birefringence_at_589_nm": 0.239, "abbe_number": 15, "onset_of_direct_absorption_at_1_per_μm_eV": 3.85, "onset_above_band_gap_eV": 0.03, "onset_of_direct_absorption_at_10_per_μm_eV": 3.9, "direct_absorption_at_589_nm_per_μm": 0, "efficiency_of_an_ideal_solar_cell_0.5_μm_thick_by_direct_absorption_percent": 0.2}, "structure": {"cell": {"a": 8.361, "b": 8.712, "c": 9.027, "alpha": 96.9, "beta": 108.49, "gamma": 91.23}, "sites": [["N", "2i", 0.1534, 0.3235, 0.1308], ["H", "2i", 0.0604, 0.2781, 0.5543], ["H", "2i", 0.1169, 0.9748, 0.1431], ["H", "2i", 0.1164, 0.8539, 0.8823], ["H", "2i", 0.1114, 0.3699, 0.0293], ["H", "2i", 0.1432, 0.7575, 0.3025], ["H", "2i", 0.1148, 0.3732, 0.2194], ["H", "2i", 0.2981, 0.108, 0.5831], ["H", "2i", 0.3331, 0.2735, 0.9363], ["H", "2i", 0.3433, 0.2695, 0.4158], ["H", "2i", 0.3886, 0.8613, 0.5265], ["H", "2i", 0.3988, 0.8538, 1.0055], ["Cr", "2i", 0.4086, 0.6238, 0.7399], ["C", "2i", 0.0261, 0.9556, 0.2031], ["C", "2i", 0.0421, 0.8352, 0.2941], ["C", "2i", 0.0732, 0.1855, 0.6266], ["C", "2i", 0.1068, 0.9481, 0.8123], ["C", "2i", 0.2059, 0.089, 0.6416], ["C", "2i", 0.2258, 0.9705, 0.7365], ["C", "2i", 0.2549, 0.5509, 0.5522], ["C", "2i", 0.2577, 0.5586, 0.8274], ["C", "2i", 0.308, 0.2674, 0.1672], ["C", "2i", 0.3768, 0.8799, 0.764], ["C", "2i", 0.3911, 0.2411, 0.0525], ["C", "2i", 0.396, 0.2368, 0.3224], ["C", "2i", 0.4517, 0.8381, 0.6458], ["C", "2i", 0.4559, 0.8319, 0.9134], ["C", "2i", 0.4949, 0.5621, 0.254], ["O", "2i", 0.1561, 0.5218, 0.8821], ["O", "2i", 0.1517, 0.5011, 0.4338], ["O", "2i", 0.4315, 0.6797, 0.2506]], "relaxed_in": "r²SCAN+rVV10", "starting_structure": "a measured one from the Crystallography Open Database"}, "ground_state": {"method": "r²SCAN+rVV10", "program": "dft", "energy_above_hull_meV_per_atom": 268, "magnetic_order": "none"}, "notes_on_the_results": {"notes": ["Every transition is moved up by 0.81 eV, which makes the least direct gap 3.85 eV, as in HSE06. The band gap in HSE06 is 3.82 eV, and without phonons nothing is absorbed between the two.", "The transition across r²SCAN+rVV10's least direct gap, at a point near k = (0.33, 0.13, 0.23), is weak: its Kane energy 2|p|²/m is 0.10 eV, as a mean over polarisations. The first transition at that point whose mean Kane energy is 1 eV or more lies 0.89 eV higher. But absorption is strong just above that gap, so the transition across the least direct gap doesn't describe the edge.", "Some polarisation reaches 1 per μm at 3.85 eV, and at 3.99 eV all of them do, a spread of 0.14 eV. The first polarisation lies at 6° from b and the last at 27° from a, 85° apart.", "Up to 11 eV, the mean ε₂, smoothed by 0.1 eV, has 6 peaks, of which the lowest in energy and the most prominent are 2.9 at 4.4 eV, 5.9 at 4.9 eV, 6.3 at 6.0 eV and 2.3 at 7.1 eV."]}, "run_times": {"this_property": ["HSE06 single point with band energies (62 atoms, 12 k-points, bands at 8 k-points): 21 s on 32 vCPUs (AMD EPYC).", "r²SCAN+rVV10 single point with independent-particle optics (62 atoms, 36 k-points, 268 bands, k·p interpolation between the k-points): 93 s on 16 vCPUs (Intel Xeon).", "r²SCAN+rVV10 single point with independent-particle optics (62 atoms, 36 k-points, 1 k-point for the optics, 97 empty bands): 27 s on 16 vCPUs (AMD EPYC).", "Together these used 43 vCPU-minutes."]}}